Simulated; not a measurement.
{"formula": "CsPbIBr2", "space_group": "P4/mbm", "property": "Bader charges", "method": {"name": "r²SCAN+rVV10, with Bader's analysis of the density", "program": "our DFT code", "known_error": "In our tests on over 100 crystals, our DFT code's and VASP's mean charges of an element differed by 0.01 e in the median, and by about 0.3 e at most, in perchlorates, where our DFT code's match a calculation with all the electrons."}, "notes": ["A Bader charge is not an oxidation state: in a salt it's usually smaller, and in an alloy it also counts how the atoms share the space.", "Our own script averages the atoms' charges, and gives any maximum of the density on a bond between two like atoms of a non-metal or metalloid to those atoms.", "The values leave out spin–orbit coupling.", "The remaining notes are on the crystal's structure and ground state.", "Without spin–orbit coupling, the gap in r²SCAN+rVV10 of a compound of Pb, Bi or Po can be far wider than the real one, as it is in PbTe and Bi₂Te₃.", "With spin–orbit coupling a gap in r²SCAN+rVV10 is usually too narrow, so it needn't be nearer the real one than the gap without."], "structure": {"cell": {"a": 8.078, "c": 6.367}, "sites": [["Cs", "2c", 0, 0.5, 0.5], ["Pb", "2a", 0, 0, 0], ["I", "2b", 0, 0, 0.5], ["Br", "4g", 0.175, 0.675, 0]], "relaxed_in": "r²SCAN+rVV10", "starting_structure": "a calculated one, made by putting other elements into a structure from the Materials Project or the Crystallography Open Database and relaxing it with the learned potential PET-OMat"}, "values": {"mean_charges_e": {"Cs": 0.86, "Pb": 1.14, "I": -0.63, "Br": -0.68}, "mean_basin_volumes_Å3": {"Cs": 42.5, "Pb": 25.0, "I": 54.4, "Br": 42.6}}, "ground_state": {"method": "r²SCAN+rVV10", "program": "our DFT code", "energy_above_hull_meV_per_atom": 21, "magnetic_order": "none"}, "run_times": {"this_property": ["Our DFT code, r²SCAN+rVV10 single point with Bader charges (10 atoms, 96 k-points): 44 s on 4 vCPUs (Intel Xeon)."]}}